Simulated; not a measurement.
{"title": "Cl• breaking the Si–O back bond of (*O)(*Si)(*SiCl)SiCl, from the Si side, on Si(100)-(2×1), with one Cl on each dimer atom", "sort": "a radical's attack on a back bond", "process": "chemical etching, by neutral molecules or atoms in a vacuum, with no ions, light or solvent", "equation": "(*O)(*Si)(*SiCl)SiCl + Cl(g) → (*Si)(*SiCl)SiCl₂ + *O•", "notation": "A star marks an atom that is bound to the rest of the solid, a dot a dangling bond, and (g) one molecule or atom in the gas.", "surface": "Si(100)-(2×1), with one Cl on each dimer atom. An O atom was put into one of the reacting atom's bonds to the solid.", "molecules": ["Cl, chlorine atom"], "series": [{"series": "A radical breaks one of a surface atom's bonds (the etchant: Cl; the surface: Si(100)-(2×1), with one Cl on each dimer atom; the site: 1; the atom's end groups: Cl; the atom's bonds to the solid: 3; the atom that the radical attacks: the reacting one; the O atoms in its back bonds: 1; the kind of bond: one to the solid)", "what_changes": "the bond", "here": "to *O (a back bond)"}, {"series": "A radical breaks one of a surface atom's bonds (the etchant: Cl; the surface: Si(100)-(2×1), with one Cl on each dimer atom; the site: 1; the bond: to *O (a back bond); the atom's end groups: Cl; the atom's bonds to the solid: 3; the atom that the radical attacks: the reacting one)", "what_changes": "the O atoms in its back bonds", "here": "1"}, {"series": "A radical breaks one of a surface atom's bonds (the etchant: X; the surface: Si(100)-(2×1), with one X on each dimer atom; the site: 1; the bond: to *O (a back bond); the atom's end groups: X; the atom's bonds to the solid: 3; the atom that the radical attacks: the reacting one; the O atoms in its back bonds: 1)", "what_changes": "the halogen X", "here": "Cl"}], "method": {"slab": "The slab was cut from the bulk crystal, with 7 atomic layers and an H-capped back. The lowest 2 layers and their H are held. For this record DFT relaxed all but the 32 held atoms of the slab's 81 (Si₅₆H₁₆OCl₈), in a periodic cell of 10.87 by 10.87 Å at 90° (1.18 nm²) that is 27.5 Å high. The cell's sides and the held atoms' places were set beforehand, with our DFT code, another plane-wave PAW code.", "dft": "Plane-wave PAW DFT in VASP 6.6.1, with a cutoff of 500 eV, a 2×2 mesh of k-points shifted from Γ by 0.5 and 0.5 of a step, Gaussian smearing of 0.01 eV and a dipole correction. Each gas is one molecule in a box, at the same cutoff. The PAW datasets are VASP's Cl_h, H_GW, O_GW_new and Si, whose projectors are applied in real space on slabs. Structures were converged on r²SCAN+rVV10's own forces, to 0.03 eV/Å unless a doubt says otherwise, by our optimiser, in which a learned potential only chooses the next point. Each energy is then a single point from a fresh start, with its total moment held at a whole number. Where a closed shell on a slab had orbitals that polarise easily, or a narrow gap, a start with opposed moments was tried too, and a triplet if that won, if the gap was narrow or, in r²SCAN+rVV10, if one atom had filled and empty levels close together. A molecule with a small gap was tried at other total moments. Other methods began from r²SCAN+rVV10's moments, and on a slab kept an open shell's total. The lowest state is given, and that search can miss a lower one. The values in HSE06-D3(BJ), rev-vdW-DF2 and RPBE are such single points on r²SCAN+rVV10's structures, and not those methods' own minima or saddles. RPBE has no dispersion term, so can put a state that dispersion binds, as it does a large adsorbed molecule, far too high. Short launches in RPBE start each run, seed its spins, and print the charges of r²SCAN+rVV10's orbitals, which they then hold still. Their energies and forces, of which VASP can warn, aren't used. HSE06's exact exchange is on VASP's coarser grid (PRECFOCK = Fast), which by an estimate puts about 1% of such cases off by 0.02 to 0.05 eV, or over 10% of a small value.", "search": "Paths were searched with the potential PET-MAD (PET-MAD-S 1.6, learned from r²SCAN without spin), with D3(BJ) added. From 1 choice of reacting atoms it relaxed 112 poses with the bonds half made, tried to climb from 16 of them to saddles, and drove the bonds from 10 other starts, and found 9 paths, repeats included. 2 of the lowest paths were then tried in DFT. A path, or another reaction altogether, may exist. Beside those counts, a second search from 38 new starts, with another learned potential, offered DFT no further path. Paths that begin after some other reaction were refused. That was so for 4 of the first search's tries, so another reaction may come first. Products with no other broken bond were also sought from every side of the bond. In a further try DFT led the etchant to the bond along 5 open lines, which PET-MAD had helped to choose. On a line, one of the etchant's atoms was held near points 0.2 Å apart while the rest relaxed roughly, and was then let go. Saddles were sought freely from the humps of any line that ended as asked. Of 5 starts, none gave the step's new bonds with no other change, and 5 took the etchant to another atom or bond.", "zero_point_terms": "They are harmonic, from the vibrations of 7 atoms at and around the reacting bonds, with all the others held. DFT's are from central differences of 0.03 Å, which soften the turning of an X–H, so that a free H₂'s or HF's reads up to about 200i cm⁻¹. "}, "known_errors": ["For five abstractions of H from silanes and germane by H or Br atoms in the gas, whose measured activation energies are 0.03 to 0.22 eV, r²SCAN+rVV10 and HSE06-D3(BJ) gave no barrier, and CCSD(T) on r²SCAN+rVV10's paths was 67% too low, so all missed our mark. The highest step of one atom's removal didn't predict the measured activation energies of eight whole etches of Si and SiO₂, and missed our mark. Three of those, all by halogens or their atoms, had a stage for which no path to a stable product was found, and the other five were off by 0.8 eV on average (about 80%). These checks, and any counts of repeated searches, are from calculations in our DFT code, another code. The quickest 26 of 28 steps that were searched afresh in both codes had the same sort of outcome, though in one a search found only a part of the path. Their r²SCAN+rVV10 barriers and other energies differed by a mean 0.018 eV (under 2%), and by at most 0.05 eV but for two reaction energies (0.13 and 0.28 eV), whose searches probably found different products. The other 2 weren't compared.", "In a random 44 steps with a whole barrier, a harder search from another seed moved that by a mean 0.04 eV (3%), and lowered no highest saddle by over 0.05 eV, but in two it found only a barrier 0.3 or 0.5 eV (5 or 48%) higher. Of eight with a partial or stray path, it lowered one by 1.05 eV (75% of those barriers' mean). Of 11 with no barrier, it gave a saddle in one. ", "Energies are electronic ones, extrapolated to no smearing, with no zero-point, thermal or entropy terms and no spin–orbit coupling. They hold for this slab and coverage, and the slab's size wasn't varied for this case.", "So the lack of a path doesn't show that this step is hard."], "doubts": ["Semilocal DFT spreads an unpaired electron too widely, which usually lowers a radical's barriers, and can remove them.", "Spin–orbit coupling is left out. It lowers a free halogen atom more than a bound one, so energies from the gas are too low, slightly for Cl and most for I.", "Some of these results are doubtful; see the notes after them."], "reacting_bonds": {"mechanism_searched": "The radical binds to the reacting Si atom, and the bond parts. An attack on the bond's other atom is another step.", "where_the_product's_search_began": "directly", "bonds_to_form": ["Si49–Cl82"], "bonds_to_break": ["Si49–O81"]}, "outcome": "No path for this step was found, so the barrier is unknown. The search ended thus: “The etchant had already reacted where the path began.” The product is the lowest that a separate search with the potential found, relaxed by DFT.", "values": [{"quantity": "barrier", "definition": "No path was found.", "eV": null}, {"quantity": "reaction energy, with further reactions", "definition": "The energy of the surface after the step less that of the reactants apart. It's negative where the step releases energy. It isn't that of the equation as written, since other bonds have changed too (in the surface after the step, Si41–Si49 parted).", "eV": {"r²SCAN+rVV10": -0.95, "HSE06-D3(BJ)": -0.77, "rev-vdW-DF2": -1.18, "RPBE": -0.61}, "agreement": "The slab's 3 methods with dispersion agree on the sign, and span 0.41 eV, or 43% of r²SCAN+rVV10's value. RPBE, without dispersion, has the same sign as r²SCAN+rVV10.", "zero_point_term_to_add_eV": {"r²SCAN+rVV10": 0.0}}], "states": {"about": "All of these are r²SCAN+rVV10's, unless a key names another method. An atom's number is its place in the cell, and a bonded neighbour is any atom within about 1.3 times the sum of the covalent radii, which at a saddle can be a mere contact. Energies count from the surface before the step, with any arriving gas far away. An atom's moment is that within its Voronoi cell. A slab's gap and edges are those of the whole thin slab at its k-points, surface states and underside included, so they aren't the material's own. Those points omit Γ, so they can overstate even the slab's gap, and serve only to compare states. The dipole is the whole cell's, and is positive where its positive end is on top. Bader's charges are left out where their basins were doubtful, and on a slab with covalent bonds between like atoms, where their signs can mislead. Hirshfeld's are on another scale, and are usually several times smaller. ", "in_order": [{"state": "the surface before the step", "is": "a minimum", "lengths_Å": {"Si49–O81": 1.63}, "bonded_neighbours_Å": {"Si49": "O81 1.63, Cl73 2.04, Si41 2.35, Si52 2.41", "O81": "Si49 1.63, Si48 1.65"}, "hirshfeld_charges_e": {"Si49": 0.24, "O81": -0.3}, "gap_eV": {"r²SCAN+rVV10": 1.71, "HSE06-D3(BJ)": 2.16}, "band_edges_from_the_vacuum_eV": {"r²SCAN+rVV10": {"highest_filled": -6.27, "lowest_empty": -4.56}, "HSE06-D3(BJ)": {"highest_filled": -6.61, "lowest_empty": -4.45}}, "dipole_e_Å": -0.66, "angles_deg": {"Si49–O81–Si48": 133}}, {"state": "the arriving gas", "is": "an atom of Cl", "bonded_neighbours_Å": {"Cl82": "none"}, "hirshfeld_charges_e": {"Cl82": 0.0}, "moments_muB": {"molecule": 1.0, "Cl82": 1.0}}, {"state": "the surface after the step", "is": "a minimum", "energy_eV": -0.95, "lengths_Å": {"Si49–Cl82": 2.05, "Si49–O81": 3.06}, "bonded_neighbours_Å": {"Si49": "Cl73 2.04, Cl82 2.05, Si52 2.40", "O81": "Si41 1.69, Si48 1.69", "Cl82": "Si49 2.05"}, "hirshfeld_charges_e": {"Si49": 0.21, "O81": -0.3, "Cl82": -0.07}, "moments_muB": {"cell": 1.0, "Si49": 0.53}, "gap_eV": {"r²SCAN+rVV10": 1.13, "HSE06-D3(BJ)": 1.55}, "band_edges_from_the_vacuum_eV": {"r²SCAN+rVV10": {"highest_filled": -6.02, "lowest_empty": -4.89}, "HSE06-D3(BJ)": {"highest_filled": -6.34, "lowest_empty": -4.79}}, "dipole_e_Å": -0.62, "other_bonds_since_the_reactants": "Si41–O81 formed, and Si41–Si49 parted"}]}, "structures": {"about": "Positions in Å of the reacting groups and the atoms that hold them, with the vacuum along +z. The minima and saddles are r²SCAN+rVV10's. The slab is periodic in its plane, so two bonded atoms may be printed a cell apart.", "the surface before the step": "Si41 4.22 6.77 13.77; Si48 1.24 3.93 13.69; Si49 3.55 5.07 15.26; Si52 5.03 3.19 14.98; Cl73 3.60 5.56 17.24; O81 1.99 4.77 14.90", "the surface after the step": "Si41 3.91 6.50 13.66; Si48 1.61 4.25 13.67; Si49 4.47 4.53 16.61; Si52 5.28 2.89 15.06; Cl73 5.46 4.25 18.37; O81 2.79 5.35 14.18; Cl82 2.49 4.57 17.13"}, "notes_on_the_results": {"doubts": ["By the surface after the step, Si41–Si49 parted too. The equation doesn't show that, and the energies include it.", "One of the potential's lowest adsorbed complexes reacted as DFT relaxed it, by this step or another, so there may be a way with no barrier."]}, "run_times": ["relaxations with the learned potential PET-MAD and D3(BJ) (81 atoms): 84 s on 8 vCPUs (AMD EPYC).", "r²SCAN+rVV10 relaxation in VASP, with the learned potential PET-MAD choosing the steps (81 atoms): 553 s on 16 vCPUs (AMD EPYC).", "r²SCAN+rVV10 single point in VASP, after a rough start in RPBE, 8 runs (81 to 82 atoms): 249 to 2,426 s each on 32 vCPUs (AMD EPYC, Intel Xeon).", "search for the step's paths with the learned potential PET-MAD and D3(BJ), 2 runs (82 atoms): 736 to 3,376 s each on 16 vCPUs (AMD EPYC).", "starts for a second search with the learned potential PET-MAD and D3(BJ), 2 runs (82 atoms): 101 to 351 s each on 8 vCPUs (AMD EPYC, Intel Xeon).", "searches for saddles and their ends with a learned potential, and not DFT, 2 runs (82 atoms): 100 to 117 s each on one shared H100.", "r²SCAN+rVV10 relaxation in VASP, with the learned potential PET-MAD choosing the steps, 10 runs (81 to 82 atoms): 331 to 8,161 s each on 32 vCPUs (AMD EPYC, Intel Xeon).", "r²SCAN+rVV10 relaxation of a molecule in VASP, with the learned potential PET-MAD choosing the steps (1 atoms): 99 s on 8 vCPUs (AMD EPYC).", "r²SCAN+rVV10 single point of a molecule in VASP, after a rough start in RPBE (1 atoms): 266 s on 8 vCPUs (AMD EPYC).", "r²SCAN+rVV10 search for saddles and their ends in VASP, with the learned potential PET-MAD choosing the steps, 2 runs (82 atoms): 14,007 to 42,743 s each on 32 vCPUs (AMD EPYC).", "search for the lowest product with the learned potential PET-MAD and D3(BJ), 2 runs (82 atoms): 135 to 261 s each on 16 vCPUs (AMD EPYC, Intel Xeon).", "rev-vdW-DF2 single point of a molecule in VASP, after a rough start in RPBE (1 atoms): 163 s on 8 vCPUs (Intel Xeon).", "RPBE single point of a molecule in VASP, after a rough start in RPBE (1 atoms): 61 s on 8 vCPUs (Intel Xeon).", "HSE06-D3(BJ) single point of a molecule in VASP, after a rough start in RPBE (1 atoms): 149 s on 8 vCPUs (Intel Xeon).", "rev-vdW-DF2 single point in VASP, after a rough start in RPBE, 2 runs (81 atoms): 347 to 383 s each on 16 vCPUs (AMD EPYC).", "RPBE single point in VASP, after a rough start in RPBE, 2 runs (81 atoms): 260 to 488 s each on 16 vCPUs (AMD EPYC).", "HSE06-D3(BJ) single point in VASP, after a rough start in RPBE, 5 runs (81 to 82 atoms): 810 to 2,976 s each on 32 vCPUs (AMD EPYC, Intel Xeon).", "rev-vdW-DF2 single point in VASP, after a rough start in RPBE, 3 runs (82 atoms): 379 to 605 s each on 32 vCPUs (AMD EPYC).", "RPBE single point in VASP, after a rough start in RPBE, 3 runs (82 atoms): 213 to 505 s each on 32 vCPUs (AMD EPYC).", "r²SCAN+rVV10 force constants by finite differences in VASP, 5 runs (81 to 82 atoms): 2,064 to 9,283 s each on 32 vCPUs (AMD EPYC, Intel Xeon).", "r²SCAN+rVV10 force constants by finite differences in VASP (1 atoms): 495 s on 8 vCPUs (Intel Xeon).", "search for open lines to the bond with the learned potential PET-MAD and D3(BJ) (82 atoms): 619 s on 16 vCPUs (AMD EPYC).", "r²SCAN+rVV10 search for a direct attack in VASP, with the learned potential PET-MAD choosing the steps, 5 runs (82 atoms): 7,294 to 35,396 s each on 32 vCPUs (AMD EPYC).", "search for an intact product with the learned potential PET-MAD and D3(BJ) (82 atoms): 207 s on 16 vCPUs (Intel Xeon)."]}